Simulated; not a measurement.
{"formula": "C", "space_group": "Fd-3m", "property": "point defect", "of": {"defect": "B on C's site"}, "method": {"name": "HSE06 supercell at one k-point, with the atoms relaxed from where r²SCAN left them after a search in PBEsol, and corrected for its size, with r²SCAN's changes of energy in a larger supercell of 280 atoms", "program": "VASP 6.6.1, with our DFT code for the band gap and the permittivities, and pydefect 0.10.1 for the correction", "known_error": "Only two deep acceptors' levels were checked, which were 0.06 and 0.13 eV deeper than measured; those tests had no larger supercell and no relaxation in the hybrid."}, "notes": ["Charges from +1 to −1 were calculated, in a supercell of 128 atoms whose images lie 10.1 Å apart. There, at one mean-value k-point, away from Γ, VASP relaxed six defect structures with PBEsol, and then, with r²SCAN, the best at each charge that the defect held. A relaxation stops, often at its first step in the second functional, once it is predicted to gain under 4 meV more in the first or 8 meV in the second, and that gain is counted. One that runs out of steps may have up to 50 meV left. The size correction (after Kumagai and Oba) uses a static permittivity of 5.8.", "Only the nearest neighbours are listed, so longer bonds may be left out.", "The remaining notes are on the crystal's structure and ground state.", "A real form can lie above another if it is made at high pressure or temperature. DFT can also misrank two forms, as r²SCAN puts rutile above anatase, and hcp Co above bcc.", "The gap in r²SCAN is typically 20 to 30% too narrow, by our tests."], "caution": "Some of these results are doubtful; see the notes after them.", "values": {"host_band_gap_eV": 5.3, "stable_charges": [0, -1], "transition_levels": [{"charges": "0/-1", "above_valence_band_eV": null, "below_conduction_band_eV": null}]}, "structure": {"origin_choice": 2, "cell": {"a": 3.56}, "sites": [["C", "8a", 0.125, 0.125, 0.125]], "relaxed_in": "r²SCAN", "starting_structure": "a measured one from the Crystallography Open Database"}, "ground_state": {"method": "r²SCAN", "program": "our DFT code", "energy_above_hull_meV_per_atom": 113, "magnetic_order": "none"}, "notes_on_the_results": {"notes": ["VASP then relaxed the perfect cell and three of the defect's structures in HSE06, on the same lattice. The perfect cell's atoms hardly moved. The valence-band top is the perfect cell's highest level, moved by r²SCAN's step from its k-point to the true top, and the gap of 5.3 eV is HSE06's by our DFT code.", "A carrier is widely spread in the hybrid. In so small a cell its exchange with itself and the size correction then make its level too deep, so that isn't settled. In our tests such acceptors came out 0.15 to 0.35 eV deeper than measured.", "A charge of +1 isn't counted, since its last carriers are probably the band's own, which only so small a cell holds near the defect.", "With r²SCAN, VASP also relaxed the states that are stable or nearly so in a larger supercell, of 280 atoms whose images lie 12.8 Å apart, and corrected them likewise. That changed their energies by +0.05 eV at +1, +0.06 eV at 0 and −0.03 eV at −1. HSE06 wasn't run in that cell, and its energies at those charges are given the same changes.", "As the Fermi level rises through the gap, the defect's charge seems to go from +1 to 0, then −1. (+1/0) isn't settled, and came out 0.05 eV above the valence-band top and 5.25 eV below the conduction-band bottom. (0/−1) isn't settled, and came out 0.47 eV above the valence-band top and 4.83 eV below the conduction-band bottom.", "Counting from the valence-band top, the study from r²SCAN's energies, in the same gap, has (0/−1) at 0.28 eV.", "At a charge of −1, it has 4 C at 1.58 Å, where C had 4 C at 1.54 Å. At a charge of 0, with one unpaired electron, it has 4 C at 1.57 to 1.60 Å, where C had 4 C at 1.54 Å. At a charge of +1, it has 4 C at 1.56 to 1.61 Å, where C had 4 C at 1.54 Å.", "The defect's own relaxation in HSE06 gained 0.00 eV at +1, 0.00 eV at 0 and 0.00 eV at −1. At a charge of +1 and 0 a carrier has a wide orbital, which in so small a cell gains up to 0.18 eV too much by exchange with itself, so it may be bound that much less.", "The following capture's numbers are only for information, and aren't settled, since its level isn't. At a charge of 0 the defect can capture an electron from the conduction-band bottom, which frees 4.83 eV. The atoms then move, by 0.2 amu^½ Å in mass-weighted distance, and give 0.07 eV to phonons, so the emission peaks at 4.76 eV. They relax too little within the cell for the phonons' energy to be told from noise, but by a classical estimate the band is 0.14 eV wide at half its height at 300 K. As it came, that energy is 161 meV, for a Huang–Rhys factor of 0.5, which is only for information. The two states' parabolas cross 77.8 eV up, which is the classical barrier to capture without light. Any error in HSE06's gap passes into these energies.", "HSE06 often makes so wide a gap too narrow, by a few tenths of an eV or, in the widest, by over 2 eV, so levels may lie further from one edge or both than is given, and one just inside the true gap may be missed.", "The remaining notes are on the crystal's structure and ground state.", "Another structure of this formula, a measured one (COD 1200018) in space group R-3m, whose strongest bonds, judged by their lengths, form layers, lies 113 meV per atom below the crystal."]}, "run_times": {"this_property": ["Our DFT code, r²SCAN single point (2 atoms, 9×9×9 k-mesh): 3 s on 4 vCPUs (AMD EPYC).", "Our DFT code, HSE06 single point with band energies (2 atoms, 432 k-points, bands at 2 k-points): 3 s on 16 vCPUs (Intel Xeon).", "Our DFT code, r²SCAN single point with band energies (2 atoms, 12×12×12 k-mesh, bands at 4 k-points): 2 s on 4 vCPUs (AMD EPYC).", "Our DFT code, r²SCAN DFPT Γ-point phonons, permittivity and Born charges with their ground state (2 atoms, 9×9×9 k-mesh, 9×9×9 k-mesh for the density and further k-points of its own for the field's response): 4 s on 4 vCPUs (AMD EPYC).", "pydefect, finite-size charge corrections, 12 runs: 2 to 4 s each on 4 vCPUs (AMD EPYC), summing to 32 s.", "Its runs, timed or not, include those on the perfect crystal, and the semilocal search for the defect's structures."]}}